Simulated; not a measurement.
{"material": "amorphous SiO₂/largely crystalline HfO₂ with an oxide layer of 75% Ca and 25% Sc", "family": "dipole layers between amorphous silica and largely crystalline hafnia", "design": {"dopant": "Ca", "codopant": "Sc", "share": 25}, "added_cations_1e14_per_cm2": {"Ca": 5.44, "Sc": 1.81}, "method": "Learned potentials made this structure. NEP89 quenched the two films, and PET-MAD relaxed them, and then, with every mass set to 25 u, melted the middle of the stack at 5000 K, held it at 3200 K for 4.5 ps, cooled it to 1400 K in 9 ps and then to 100 K, and relaxed it. r²SCAN at 500 eV (PAW, Γ point, dipole correction) then relaxed it for up to 12 steps, towards 0.12 eV/Å. Atoms tagged 0 stayed where the potentials put them, and those tagged 2 moved as one body. The undoped stacks' and crystalline oxides' values were calculated beforehand in the DFT code, with the same PAW files. A threshold shift is the vacuum step of a blank, which is the same stack with a layer of HfO₂, less this stack's.", "check_against_measurements": "This method missed its check: for six elements, differences between mean shifts were 0.32 V off, where 0.25 was allowed and predicting no change gives 0.44. That supports a large change's direction, and not its size. The other quantities are unchecked. No measured shift was compared for Ca. Measured with Sc alone, in other stacks: −0.05 V for a whole film of its oxide, with fixed charge taken out (Adachi et al., ECS Transactions 11(4), 157, 2007).", "limits": "There is no silicon channel, gate metal or fixed charge, and the layer was put at the interface by hand. The potentials have no explicit long-range electrostatics. PET-MAD's energies favour large dipoles more than r²SCAN's do, so it probably exaggerates differences between layers. The slab's free faces can set its gap. The melt's height is fixed by an assumed volume for each oxide, which the added thickness mostly repeats.", "note": "This is one small glass. Its step scatters from glass to glass by 0.6 to 1.2 V, depending on the layer, so only the mean of many is a prediction. A state's shares are as the DFT code divides it among the atoms, and another division would give other shares.", "zero_of_the_shifts": "The blank only adds HfO₂ to HfO₂, which should shift nothing, yet its vacuum step lies 0.26 ± 0.05 V from that of the stack with no layer, for an unknown cause. So the zero of these shifts is unsure by about that much, and those from the blank were mostly more negative than the measured ones.", "threshold_shift_of_all_cells_V": {"mean": -0.64, "standard_error": 0.078, "cells": 128, "mean_from_the_stack_with_no_layer": -0.376}, "r2SCAN": {"vacuum_step_hafnia_less_silica_eV": -1.708, "slab_gap_eV": 4.049, "highest_filled_state_shares": {"O": 0.96, "Si": 0.02, "Hf": 0.01, "Ca": 0.01, "Sc": 0.0}, "lowest_empty_state_shares": {"O": 0.39, "Si": 0.0, "Hf": 0.6, "Ca": 0.0, "Sc": 0.0}, "threshold_shift_V": 0.74, "largest_force_left_eV_per_angstrom": 0.069, "dopants": {"Ca": {"effective_coordination_number": 4.78, "oxygen_bond_angstrom": 2.337, "share_of_its_oxygens_on_Si": 0.48, "share_of_its_oxygens_on_Hf": 0.74}, "Sc": {"effective_coordination_number": 4.93, "oxygen_bond_angstrom": 2.06, "share_of_its_oxygens_on_Si": 0.1, "share_of_its_oxygens_on_Hf": 1.0}}, "Si_O_Si_bridges": 40, "oxygens_on_one_Si": 16, "O_O_bonds": 0}, "structure_from_the_learned_potentials": {"cell_angstrom": [10.5, 10.5, 29.0], "elements": "O O O Si O O Si O O Si Si Si O O Si Si O Si O Si O Si Si Si O O Si O Si O O O Si Si O O Si O O Si O O Si O O O O O O O O O O Si O Si Si O O Si O O O O O O O O Si O O O O Hf Hf O O O O O O O O Hf Hf O O Hf O O O Hf O O O O Hf Hf O O O O Hf O Hf O O O Hf O Hf Hf O O O O O Hf Hf Hf O O O Hf Hf O O Hf O Hf O O O Hf O Hf O O O O Hf O Hf O Ca O O O Sc O O O Ca O O Ca Ca Ca Sc O Ca", "tags": "01101111001111000100001000001101110101111011110100001100111001111000101021211221222121121211111111222211122221221211122112212211122222112112221111111111111111111", "positions_angstrom": [[9.99, 1.163, 5.5], [6.083, 1.813, 10.683], [2.807, 0.443, 17.431], [6.334, 0.602, 7.29], [10.223, 8.427, 9.482], [8.181, 7.03, 12.492], [9.335, 6.137, 13.184], [9.758, 9.174, 12.024], [8.33, 4.993, 7.992], [7.31, 4.896, 9.256], [9.982, 1.864, 9.357], [5.644, 7.482, 9.914], [7.911, 0.093, 11.254], [10.435, 2.958, 10.529], [10.016, 8.405, 7.88], [2.273, 7.023, 7.11], [2.165, 5.665, 6.212], [0.635, 1.827, 15.489], [5.89, 4.426, 8.576], [10.462, 2.546, 6.289], [2.137, 4.033, 8.281], [7.879, 7.685, 6.066], [4.249, 5.189, 11.5], [8.198, 4.75, 6.376], [9.816, 9.944, 7.38], [5.176, 10.099, 6.738], [4.969, 8.501, 6.96], [7.59, 0.715, 6.271], [6.113, 2.808, 12.009], [6.851, 6.439, 9.597], [8.616, 7.689, 7.504], [8.338, 4.473, 10.425], [9.942, 4.524, 10.7], [0.106, 9.458, 10.663], [2.608, 6.528, 8.635], [8.373, 1.94, 9.415], [9.007, 10.452, 6.054], [5.569, 4.226, 11.388], [2.903, 4.724, 10.662], [7.26, 0.889, 10.034], [6.064, 10.467, 13.318], [3.49, 7.952, 6.515], [3.442, 1.358, 16.167], [0.163, 2.421, 16.925], [2.107, 8.879, 13.629], [4.155, 0.485, 14.95], [8.546, 9.016, 5.303], [10.094, 5.03, 12.223], [6.987, 0.029, 8.655], [0.841, 7.789, 7.159], [8.214, 6.169, 5.533], [1.482, 3.083, 5.928], [6.202, 8.57, 10.964], [4.656, 0.75, 13.393], [6.249, 7.796, 6.222], [5.566, 3.624, 7.177], [2.045, 5.198, 9.388], [6.95, 1.66, 15.966], [10.458, 0.489, 10.062], [2.477, 4.132, 6.696], [10.492, 2.224, 7.872], [7.501, 2.822, 12.807], [3.567, 0.222, 12.335], [1.697, 9.345, 11.041], [4.546, 6.627, 10.789], [5.664, 2.043, 7.49], [4.088, 3.887, 6.549], [4.992, 8.235, 8.548], [2.13, 10.022, 12.471], [6.736, 4.058, 6.129], [0.465, 5.396, 9.792], [9.41, 3.754, 5.946], [3.546, 0.418, 21.683], [0.896, 3.189, 18.555], [2.133, 5.675, 22.168], [3.532, 6.556, 15.363], [2.252, 9.241, 20.067], [8.754, 2.177, 23.648], [8.756, 9.172, 23.649], [2.848, 5.695, 19.99], [1.018, 0.426, 21.883], [6.269, 3.927, 21.883], [0.696, 9.176, 23.695], [5.166, 7.407, 15.862], [10.05, 0.425, 23.275], [10.128, 9.696, 18.697], [4.787, 1.806, 19.255], [2.134, 9.175, 22.169], [4.558, 2.418, 16.633], [8.755, 5.677, 23.65], [10.496, 7.183, 13.692], [8.622, 3.846, 19.593], [9.96, 2.126, 19.57], [10.449, 8.336, 16.047], [5.433, 4.171, 18.645], [5.71, 9.312, 16.662], [3.385, 7.573, 19.384], [7.45, 8.903, 12.458], [8.797, 7.42, 21.691], [3.504, 9.173, 23.641], [8.798, 0.421, 21.692], [0.695, 2.176, 23.696], [0.999, 9.394, 17.308], [6.414, 8.108, 14.444], [3.75, 3.816, 19.528], [6.27, 0.428, 21.883], [3.544, 3.922, 21.685], [1.016, 3.925, 21.88], [4.797, 7.425, 23.27], [2.621, 3.912, 17.946], [7.386, 9.176, 22.176], [2.132, 2.176, 22.168], [7.742, 9.158, 20.08], [5.943, 2.176, 23.696], [7.727, 7.453, 17.818], [7.458, 2.174, 20.013], [7.264, 0.357, 18.213], [4.797, 0.424, 23.269], [10.05, 3.925, 23.274], [0.041, 9.24, 14.129], [2.268, 2.207, 19.977], [1.019, 7.425, 21.882], [6.271, 7.427, 21.885], [6.3, 2.248, 17.844], [4.797, 3.925, 23.269], [5.944, 5.675, 23.697], [7.654, 5.602, 19.961], [8.772, 0.459, 19.581], [3.807, 5.216, 13.035], [7.384, 2.176, 22.175], [3.502, 2.174, 23.639], [3.504, 5.677, 23.64], [0.697, 5.674, 23.695], [10.05, 7.424, 23.274], [5.08, 7.156, 18.187], [6.43, 8.929, 18.495], [3.546, 7.421, 21.684], [4.733, 9.33, 19.512], [10.301, 4.773, 18.998], [8.795, 3.924, 21.692], [7.385, 5.676, 22.177], [5.944, 9.178, 23.696], [3.441, 0.402, 19.56], [2.215, 7.936, 17.844], [9.304, 7.34, 19.504], [10.1, 2.362, 14.412], [4.921, 2.337, 13.1], [2.26, 2.218, 15.394], [6.757, 10.326, 15.238], [0.897, 0.434, 12.995], [6.138, 5.684, 16.076], [7.749, 3.758, 17.732], [8.177, 3.375, 15.049], [0.654, 0.183, 15.655], [8.538, 9.682, 14.309], [4.179, 4.366, 15.16], [2.234, 6.693, 13.603], [8.378, 7.306, 15.61], [6.598, 5.654, 18.058], [8.796, 5.428, 14.52], [9.45, 1.562, 12.414]]}, "structure_after_r2SCAN": {"cell_angstrom": [10.5, 10.5, 29.0], "elements": "O O O Si O O Si O O Si Si Si O O Si Si O Si O Si O Si Si Si O O Si O Si O O O Si Si O O Si O O Si O O Si O O O O O O O O O O Si O Si Si O O Si O O O O O O O O Si O O O O Hf Hf O O O O O O O O Hf Hf O O Hf O O O Hf O O O O Hf Hf O O O O Hf O Hf O O O Hf O Hf Hf O O O O O Hf Hf Hf O O O Hf Hf O O Hf O Hf O O O Hf O Hf O O O O Hf O Hf O Ca O O O Sc O O O Ca O O Ca Ca Ca Sc O Ca", "tags": "01101111001111000100001000001101110101111011110100001100111001111000101021211221222121121211111111222211122221221211122112212211122222112112221111111111111111111", "positions_angstrom": [[9.99, 1.163, 5.5], [6.114, 1.846, 10.629], [2.911, 0.622, 17.229], [6.334, 0.602, 7.29], [10.231, 8.432, 9.475], [8.3, 7.084, 12.33], [9.423, 6.222, 13.09], [9.879, 9.253, 11.968], [8.33, 4.993, 7.992], [7.31, 4.896, 9.256], [9.994, 1.896, 9.344], [5.657, 7.494, 9.898], [7.971, 0.108, 11.189], [10.447, 2.987, 10.508], [10.016, 8.405, 7.88], [2.273, 7.023, 7.11], [2.165, 5.665, 6.212], [0.776, 1.994, 15.257], [5.89, 4.426, 8.576], [10.462, 2.546, 6.289], [2.137, 4.033, 8.281], [7.879, 7.685, 6.066], [4.286, 5.204, 11.471], [8.198, 4.75, 6.376], [9.816, 9.944, 7.38], [5.176, 10.099, 6.738], [4.969, 8.501, 6.96], [7.59, 0.715, 6.271], [6.18, 2.864, 11.93], [6.854, 6.447, 9.574], [8.616, 7.689, 7.504], [8.357, 4.506, 10.423], [9.959, 4.552, 10.675], [0.19, 9.501, 10.588], [2.608, 6.528, 8.635], [8.388, 1.967, 9.387], [9.007, 10.452, 6.054], [5.635, 4.284, 11.314], [2.925, 4.74, 10.654], [7.284, 0.91, 9.998], [6.163, 10.566, 13.207], [3.49, 7.952, 6.515], [3.551, 1.501, 15.949], [0.284, 2.654, 16.658], [2.215, 8.932, 13.451], [4.174, 0.549, 14.771], [8.546, 9.016, 5.303], [10.182, 5.079, 12.184], [6.987, 0.029, 8.655], [0.841, 7.789, 7.159], [8.214, 6.169, 5.533], [1.482, 3.083, 5.928], [6.214, 8.6, 10.93], [4.74, 0.814, 13.241], [6.249, 7.796, 6.222], [5.566, 3.624, 7.177], [2.056, 5.199, 9.381], [7.093, 1.838, 15.783], [10.504, 0.525, 10.01], [2.477, 4.132, 6.696], [10.492, 2.224, 7.872], [7.586, 2.87, 12.692], [3.708, 0.25, 12.145], [1.795, 9.39, 10.882], [4.554, 6.659, 10.788], [5.664, 2.043, 7.49], [4.088, 3.887, 6.549], [4.992, 8.235, 8.548], [2.26, 10.078, 12.296], [6.736, 4.058, 6.129], [0.476, 5.415, 9.755], [9.41, 3.754, 5.946], [3.674, 0.621, 21.424], [1.022, 3.402, 18.285], [2.262, 5.877, 21.909], [3.609, 6.796, 15.187], [2.357, 9.448, 19.805], [8.883, 2.379, 23.388], [8.884, 9.375, 23.39], [2.958, 5.883, 19.74], [1.147, 0.628, 21.623], [6.398, 4.129, 21.624], [0.825, 9.378, 23.435], [5.277, 7.58, 15.639], [10.178, 0.627, 23.016], [10.253, 9.88, 18.494], [4.91, 1.998, 19.035], [2.263, 9.377, 21.909], [4.686, 2.529, 16.424], [8.884, 5.879, 23.391], [10.566, 7.276, 13.621], [8.759, 4.045, 19.333], [10.088, 2.321, 19.28], [10.6, 8.502, 15.925], [5.544, 4.354, 18.399], [5.822, 9.482, 16.438], [3.516, 7.771, 19.145], [7.505, 8.924, 12.37], [8.926, 7.622, 21.431], [3.633, 9.375, 23.382], [8.926, 0.623, 21.432], [0.824, 2.378, 23.436], [1.157, 9.587, 17.137], [6.569, 8.223, 14.237], [3.859, 4.016, 19.268], [6.399, 0.63, 21.623], [3.673, 4.125, 21.426], [1.145, 4.127, 21.621], [4.926, 7.627, 23.01], [2.762, 4.112, 17.65], [7.514, 9.379, 21.916], [2.261, 2.379, 21.908], [7.866, 9.353, 19.835], [6.072, 2.378, 23.437], [7.836, 7.646, 17.592], [7.588, 2.373, 19.75], [7.387, 0.526, 17.973], [4.926, 0.627, 23.009], [10.178, 4.127, 23.015], [0.181, 9.359, 13.99], [2.385, 2.425, 19.712], [1.148, 7.627, 21.622], [6.399, 7.629, 21.625], [6.434, 2.436, 17.633], [4.926, 4.127, 23.01], [6.073, 5.877, 23.438], [7.785, 5.794, 19.715], [8.9, 0.649, 19.326], [3.863, 5.212, 13.009], [7.513, 2.379, 21.915], [3.631, 2.376, 23.379], [3.633, 5.879, 23.38], [0.826, 5.876, 23.435], [10.178, 7.627, 23.015], [5.214, 7.339, 18.003], [6.538, 9.112, 18.27], [3.675, 7.623, 21.424], [4.849, 9.531, 19.288], [10.431, 4.981, 18.726], [8.923, 4.126, 21.432], [7.513, 5.878, 21.917], [6.073, 9.38, 23.437], [3.567, 0.601, 19.317], [2.383, 8.115, 17.604], [9.425, 7.549, 19.246], [10.248, 2.504, 14.169], [4.987, 2.399, 12.996], [2.392, 2.396, 15.183], [6.938, 10.503, 15.081], [1.057, 0.518, 12.837], [6.164, 5.834, 15.89], [7.871, 3.957, 17.495], [8.327, 3.496, 14.866], [0.79, 0.358, 15.481], [8.677, 9.817, 14.199], [4.166, 4.552, 15.204], [2.292, 6.743, 13.429], [8.564, 7.489, 15.457], [6.714, 5.837, 17.827], [8.854, 5.563, 14.435], [9.512, 1.541, 12.305]]}, "run_times": ["melt and quench of 2 cells with the learned potential PET-MAD, 64 runs (161 atoms): 2,062 to 7,058 s each on 4 vCPUs (AMD EPYC, Intel Xeon).", "r²SCAN relaxation, 128 runs (161 atoms): 92 to 856 s each on 16 vCPUs (AMD EPYC, Intel Xeon).", "HSE06 single point, 4 runs (161 atoms): 427 to 442 s each on 16 vCPUs (AMD EPYC)."]}